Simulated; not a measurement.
{"material": "amorphous Al₃O₃N", "defect": "C in place of N", "method": "These results are calculated by density functional theory, in the hybrid HSE06 unless a key names another functional. The film is modelled by 6 periodic cells, with no surface, which were chosen from 12 for a low energy and a wide gap. First the learned potential PET-MAD-S 1.6 quenched them from the melt at about 60 K/ps, with springs to keep hot anions from pairing. r²SCAN then aged each by keeping whichever of over 100 local disturbances lowered it, and r²SCAN+rVV10 relaxed it to zero stress. Plain r²SCAN then relaxed its atoms once more. Each site is a random N atom of a cell. The film only relaxes about the defect, and isn't melted or annealed with it, so an impurity that was there during growth may be bonded otherwise. Our plane-wave PAW DFT code relaxed each charge at fixed volume and spin, first in r²SCAN (500 eV) from distorted starts and from the neighbouring charges' structures, and then in HSE06 (450 eV) from the best of those, at the k-point (¼, ¼, ¼), with Γ too for the band edges. Spin–orbit coupling and zero-point motion are left out. Charged cells have Kumagai and Oba's correction, and vertical levels that of Gake et al., both in our own code, with the film's dielectric constants from perturbation theory in r²SCAN, at Γ in one to three of its cells.", "known_error": "In our tests, mostly on vacancies, H and main-group guests in oxides and nitrides, a site's thermodynamic level in HSE06 moved by 0.05 eV in VASP at the same structures (root mean square), by 0.2 in a cell four times as large, and by 0.2 with 60% more starts, which moved a mean of six sites by 0.1. Most hardly moved, and a few by 1 eV or more. Those starts moved HSE06's vertical levels by 0.4 eV, and formation energies in both HSE06 and r²SCAN by 0.2, apart from two sites in Si₃N₄. Where we compared them, HSE06's gaps of such cells lay from about 1.5 eV under measured ones (SiO₂ and AlN) to about 1 over (Nb₂O₅), so whether a level near an edge is in a real film's gap isn't settled.", "check_against_measurements": "We found no measured level of an identified defect in an amorphous nitride. In HSE06, eleven vertical levels in amorphous oxides were 0.9 eV from measured absorption, photoemission and detrapping energies (root mean square), which misses our bar of 0.6, though an absorption also has the attraction that these leave out. The error in a change was 1.2 eV, against 2.1 for predicting none. HSE06's thermodynamic levels in two silicate glasses failed against redox potentials in melts: under 80% of pairs were in order, and changes were worse than predicting none. A melt compensates each charge and these cells don't, and the errors follow the defect's charge, by about 1 eV for each unit.", "definitions": "A level is the Fermi level at which two relaxed charges are equal in energy, whatever barrier lies between them. A vertical level keeps the atoms of its first charge, and has no attraction between electron and hole. Each method's edges are its own highest filled and lowest empty levels of the same cell with nothing added. They can be tail states, and they and the film's own traps can lie on the miscoordinated atoms that a fast quench leaves. U is the level at which a charge gains an electron less that at which it loses one. It is given only at sites where every carrier is on or beside the defect, so its mean needn't be the difference of the mean levels. A carrier counts as spread if under about half of it lies in a sphere of 15 atoms' volume. So small a cell can't hold a shallow, hydrogen-like state. A state with no unpaired electron is spin-restricted. Each method has its own state of each charge, which is the lowest that it found, except that one with a spread carrier has to be 0.7 eV lower to count, and one with a carrier trapped elsewhere 0.5 eV. Charges that weren't tried can be lower, as the film itself can trap further carriers. A bond is any contact within 0.45 Å of the covalent radii's sum that no third atom bridges at over 80°. Formation energies have the Fermi level at the method's own valence edge, and exchange atoms with graphite and N₂ molecules. They leave out what the glass itself gained, where undoing the defect shows a gain. An atom's spin or share is that in its Voronoi cell.", "charges_tried": ["+2", "+1", "0", "−1"], "site": "3 of 6", "place_angstrom": [2.71, 5.7, 8.02], "bonds_of_the_N_that_was_there_in_r2scan": "Al at 1.83, Al at 1.86, Al at 1.93, Al at 1.96 Å", "the_host_cells_atoms_by_number_of_bonds_in_r2scan": {"Al": {"4": 30, "5": 18}, "N": {"4": 16}, "O": {"2": 2, "3": 42, "4": 4}}, "structure_before_relaxing_made_from_the_r2scan_host": {"lattice_angstrom": [[10.847, -0.147, 0.051], [-0.147, 10.408, 0.004], [0.052, 0.003, 10.588]], "positions_angstrom": {"Al1": [5.86, 2.33, 2.82], "Al2": [1.14, 2.17, 2.41], "Al3": [4.69, 9.88, 2.21], "Al4": [3.04, 9.25, 5.79], "Al5": [9.18, 1.27, 5.56], "Al6": [9.52, 7.9, 7.76], "Al7": [4.68, 2.75, 0.03], "Al8": [5.92, 0.43, 5.23], "Al9": [10.06, 4.05, 5.0], "Al10": [2.42, 0.37, 0.4], "Al11": [1.99, 4.56, 0.81], "Al12": [1.47, 9.47, 2.86], "Al13": [9.42, 0.14, 8.49], "Al14": [7.47, 4.76, 3.58], "Al15": [8.58, 6.96, 5.3], "Al16": [4.9, 5.18, 2.05], "Al17": [6.89, 4.05, 8.96], "Al18": [5.64, 7.98, 4.81], "Al19": [2.44, 7.37, 8.73], "Al20": [6.34, 5.87, 6.72], "Al21": [0.89, 0.47, 5.05], "Al22": [10.2, 4.46, 2.13], "Al23": [5.68, 1.52, 8.08], "Al24": [4.37, 9.82, 9.83], "Al25": [8.96, 5.16, 7.71], "Al26": [10.89, 2.48, 7.29], "Al27": [6.15, 7.39, 1.9], "Al28": [7.28, 9.1, 10.59], "Al29": [8.81, 2.18, 2.23], "Al30": [2.03, 5.33, 3.52], "Al31": [9.88, 5.41, 10.22], "Al32": [7.65, 1.55, 0.05], "Al33": [7.11, 3.13, 5.82], "Al34": [10.86, 2.39, 10.4], "Al35": [1.05, 7.64, 5.66], "Al36": [4.49, 4.1, 4.77], "Al37": [3.51, 6.43, 6.39], "Al38": [8.67, 9.84, 3.88], "Al39": [9.2, 7.65, 2.17], "Al40": [1.35, 4.98, 6.85], "Al41": [6.47, 8.73, 7.71], "Al42": [3.14, 1.87, 6.47], "Al43": [3.14, 7.53, 0.86], "Al44": [1.42, 9.88, 8.01], "Al45": [0.61, 7.22, 1.1], "Al46": [10.03, 10.27, 1.04], "Al47": [3.24, 3.97, 8.44], "Al48": [5.34, 6.79, 9.55], "N49": [9.84, 6.17, 1.33], "N50": [2.04, 6.25, 1.81], "N51": [10.41, 4.31, 6.87], "N52": [2.11, 8.34, 7.2], "N53": [4.8, 6.65, 0.9], "N54": [2.94, 9.36, 1.62], "N55": [0.28, 4.31, 0.18], "N56": [7.26, 4.31, 7.17], "N57": [1.93, 5.99, 5.39], "N58": [0.84, 1.2, 0.79], "N59": [6.37, 2.37, 9.6], "N60": [6.18, 3.52, 4.22], "N61": [-0.07, 8.85, 1.8], "N62": [8.71, -0.05, 10.26], "N63": [1.57, 9.09, 4.64], "O64": [4.05, 1.11, 0.27], "O65": [1.88, 3.29, 7.37], "O66": [5.08, 3.45, 1.61], "O67": [7.68, 0.53, 4.61], "O68": [6.18, 9.21, 5.92], "O69": [4.01, 10.74, 5.91], "O70": [8.46, 3.96, 2.39], "O71": [9.21, 0.36, 2.44], "O72": [1.53, 0.82, 3.41], "O73": [4.01, 7.81, 5.34], "O74": [1.78, 0.65, 6.67], "O75": [6.71, 6.66, 5.12], "O76": [5.5, 5.04, 9.3], "O77": [10.02, 6.49, 8.78], "O78": [7.69, 8.11, 1.38], "O79": [3.37, 2.87, 5.1], "O80": [7.11, 1.71, 1.76], "O81": [9.13, 1.43, 7.29], "O82": [5.59, 9.62, 0.63], "O83": [3.95, 8.03, 9.59], "O84": [6.5, 5.83, 2.6], "O85": [10.93, 1.62, 8.85], "O86": [5.53, 8.53, 3.12], "O87": [6.33, 1.68, 6.46], "O88": [3.89, 5.17, 3.5], "O89": [9.89, 10.2, 5.06], "O90": [8.23, 9.2, 7.74], "O91": [0.24, 4.96, 3.65], "O92": [4.14, 2.42, 7.94], "O93": [1.62, 7.53, 10.26], "O94": [5.42, 7.16, 7.59], "O95": [10.42, 2.67, 2.74], "O96": [10.18, 7.5, 6.08], "O97": [-0.25, 9.47, 8.3], "O98": [6.72, 7.94, 9.44], "O99": [3.24, 3.76, 10.23], "O100": [8.67, 2.87, 5.01], "O101": [8.14, 6.7, 7.09], "O102": [2.55, 10.19, 9.34], "O103": [8.51, 4.61, 9.43], "O104": [8.79, 5.36, 4.62], "O105": [0.13, 2.18, 5.47], "O106": [5.47, 10.18, 8.47], "O107": [4.74, 5.15, 6.16], "O108": [8.63, 8.07, 3.82], "O109": [5.2, 0.76, 3.4], "O110": [9.16, 2.33, 0.44], "O111": [2.15, 3.59, 2.28], "C112": [2.71, 5.7, 8.02]}}, "gap_in_hse06_ev": 4.9, "gap_in_r2scan_ev": 3.96, "levels": [{"charges": "+2/+1", "above_valence_edge_in_hse06_ev": 1.67, "below_conduction_edge_in_hse06_ev": 3.23, "above_valence_edge_in_r2scan_ev": 0.93}, {"charges": "+1/0", "above_valence_edge_in_hse06_ev": 3.29, "below_conduction_edge_in_hse06_ev": 1.61, "above_valence_edge_in_r2scan_ev": 2.38}, {"charges": "0/−1", "above_valence_edge_in_hse06_ev": 2.25, "below_conduction_edge_in_hse06_ev": 2.65, "above_valence_edge_in_r2scan_ev": 1.64}, {"charges": "+1/−1", "above_valence_edge_in_hse06_ev": 2.77, "below_conduction_edge_in_hse06_ev": 2.13, "above_valence_edge_in_r2scan_ev": 2.01}], "vertical_levels": [{"from_charge": "+2", "to_charge": "+1", "above_valence_edge_in_hse06_ev": 3.67, "below_conduction_edge_in_hse06_ev": 1.23}, {"from_charge": "+1", "to_charge": "+2", "above_valence_edge_in_hse06_ev": -0.02, "below_conduction_edge_in_hse06_ev": 4.92, "notes_on_hse06": ["Here it lies within the valence band."]}, {"from_charge": "0", "to_charge": "−1", "above_valence_edge_in_hse06_ev": 3.45, "below_conduction_edge_in_hse06_ev": 1.45}, {"from_charge": "−1", "to_charge": "0", "above_valence_edge_in_hse06_ev": 1.11, "below_conduction_edge_in_hse06_ev": 3.79}], "u_by_charge_in_hse06_ev": {"+1": 1.62, "0": -1.04}, "states_in_hse06": [{"charge": "+2", "unpaired_electrons": 1, "carriers": "on or beside the defect", "lowest_of_the_charges_tried_at_fermi_levels": "below 1.67 eV", "formation_energy_in_r2scan_ev": 1.24, "correction_included_in_hse06_ev": 0.6, "bonds_of_the_added_C": "N at 1.49, Al at 1.93, Al at 2.00, Al at 2.05, Al at 2.09 Å", "new_bonds_between_anions": ["N57–C112 at 1.49 Å"], "atoms_with_most_spin": [{"atom": "N57", "spin": 0.48, "from_the_added_atom_angstrom": 1.5, "bonds": "C at 1.49, Al at 1.94, Al at 1.99, Al at 2.17 Å"}, {"atom": "C112", "spin": 0.32}], "unpaired_electrons_tried_in_either_method": [1, 3], "starts": {"HSE06": 1, "r²SCAN": 15}, "largest_force_ev_per_angstrom": 0.026, "relaxed_positions_of_atoms_that_moved_over_0.15_angstrom": {"Al9": [10.36, 3.8, 5.29], "Al11": [1.94, 4.5, 0.47], "Al13": [9.42, -0.04, 8.48], "Al14": [7.34, 4.83, 3.66], "Al19": [2.47, 7.75, 8.78], "Al22": [9.9, 4.71, 2.81], "Al25": [8.87, 5.0, 7.78], "Al26": [11.07, 2.23, 7.3], "Al30": [2.05, 4.99, 3.08], "Al31": [9.82, 5.24, 10.28], "Al34": [10.93, 2.3, 10.23], "Al35": [1.1, 7.77, 6.04], "Al37": [3.85, 6.65, 6.7], "Al40": [0.88, 4.84, 7.99], "Al44": [1.31, 10.19, 8.15], "Al47": [3.38, 4.01, 8.37], "N49": [9.91, 6.02, 1.42], "N50": [2.03, 6.11, 1.58], "N51": [10.28, 4.04, 7.13], "N52": [2.18, 8.71, 7.29], "N55": [0.45, 4.28, -0.63], "N57": [1.77, 6.06, 6.79], "O64": [4.09, 1.06, 0.44], "O65": [1.86, 3.29, 7.61], "O70": [8.27, 3.96, 2.45], "O74": [1.68, 0.84, 6.66], "O76": [5.34, 5.1, 9.15], "O77": [10.07, 6.31, 8.79], "O79": [3.24, 2.97, 5.09], "O81": [9.29, 1.28, 7.31], "O85": [11.14, 1.23, 8.83], "O91": [0.52, 4.94, 4.0], "O92": [4.21, 2.47, 7.8], "O93": [1.63, 7.71, 10.29], "O95": [10.39, 2.91, 2.74], "O97": [-0.25, 9.3, 8.34], "O101": [8.2, 6.56, 7.04], "O103": [8.31, 4.69, 9.53], "O104": [8.95, 5.45, 4.31], "O110": [9.23, 2.42, 0.33], "O111": [2.03, 3.53, 2.01], "C112": [2.62, 5.92, 8.0]}}, {"charge": "+1", "unpaired_electrons": 0, "carriers": "on or beside the defect", "lowest_of_the_charges_tried_at_fermi_levels": "above 1.67 eV and below 2.77 eV", "formation_energy_in_r2scan_ev": 2.17, "correction_included_in_hse06_ev": 0.19, "bonds_of_the_added_C": "N at 1.66, Al at 1.97, Al at 1.99, Al at 2.01, Al at 2.02 Å", "new_bonds_between_anions": ["N57–C112 at 1.66 Å"], "unpaired_electrons_tried_in_either_method": [0, 2], "starts": {"HSE06": 1, "r²SCAN": 18}, "largest_force_ev_per_angstrom": 0.026, "relaxed_positions_of_atoms_that_moved_over_0.15_angstrom": {"Al5": [9.23, 1.52, 5.48], "Al6": [9.53, 7.76, 7.84], "Al9": [11.93, 4.07, 5.83], "Al11": [1.96, 4.48, 0.49], "Al19": [2.44, 7.56, 8.76], "Al22": [9.98, 4.61, 3.1], "Al25": [8.84, 4.86, 7.63], "Al26": [10.86, 2.35, 7.36], "Al30": [2.15, 5.01, 3.01], "Al31": [9.72, 5.16, 10.48], "Al34": [10.89, 2.29, 10.27], "Al35": [1.11, 7.62, 5.92], "Al37": [3.72, 6.57, 6.59], "Al39": [9.23, 7.54, 2.28], "Al40": [0.6, 5.26, 8.44], "Al44": [1.36, 10.01, 8.07], "Al47": [3.15, 3.91, 8.25], "N49": [9.95, 5.96, 1.55], "N50": [2.07, 6.09, 1.52], "N51": [10.47, 4.19, 7.22], "N52": [2.18, 8.51, 7.25], "N55": [0.41, 4.27, -0.5], "N56": [7.14, 4.21, 7.19], "N57": [1.94, 5.89, 6.33], "O65": [1.84, 3.11, 7.29], "O69": [3.96, 10.83, 5.74], "O70": [8.33, 3.93, 2.48], "O77": [10.21, 6.39, 9.0], "O79": [3.03, 3.13, 5.09], "O85": [11.04, 1.32, 8.82], "O89": [9.87, 10.37, 5.04], "O91": [0.75, 4.93, 4.06], "O92": [4.15, 2.45, 7.76], "O93": [1.62, 7.7, 10.28], "O95": [10.45, 2.87, 2.75], "O99": [3.28, 3.69, 10.05], "O100": [8.56, 3.04, 5.03], "O101": [8.25, 6.51, 7.14], "O104": [8.94, 5.6, 4.23], "O105": [0.24, 2.29, 5.49], "O110": [9.19, 2.44, 0.34], "O111": [2.1, 3.5, 2.0], "C112": [2.43, 5.76, 7.92]}}, {"charge": "0", "unpaired_electrons": 1, "carriers": "on or beside the defect", "formation_energy_in_r2scan_ev": 4.55, "bonds_of_the_added_C": "Al at 1.91, Al at 1.94, Al at 2.00, Al at 2.05 Å", "atoms_with_most_spin": [{"atom": "C112", "spin": 0.62}, {"atom": "N57", "spin": 0.18, "from_the_added_atom_angstrom": 2.7, "bonds": "Al at 1.87, Al at 1.91, Al at 1.98, Al at 2.10 Å"}], "unpaired_electrons_tried_in_either_method": [1], "starts": {"HSE06": 1, "r²SCAN": 15}, "largest_force_ev_per_angstrom": 0.013, "relaxed_positions_of_atoms_that_moved_over_0.15_angstrom": {"Al47": [3.15, 3.83, 8.42], "O76": [5.61, 5.07, 9.41]}}, {"charge": "−1", "unpaired_electrons": 0, "lowest_of_the_charges_tried_at_fermi_levels": "above 2.77 eV", "formation_energy_in_r2scan_ev": 6.19, "correction_included_in_hse06_ev": 0.22, "bonds_of_the_added_C": "Al at 1.86, Al at 1.88, Al at 1.96, Al at 1.98 Å", "unpaired_electrons_tried_in_either_method": [0], "starts": {"HSE06": 1, "r²SCAN": 9}, "largest_force_ev_per_angstrom": 0.024, "relaxed_positions_of_atoms_that_moved_over_0.15_angstrom": {"Al47": [3.13, 3.87, 8.48], "O76": [5.67, 5.06, 9.49]}}]}